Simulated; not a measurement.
{"fragment": "NBN", "formula": "BN2", "face": "Rh(111)", "about": "Part of a survey of atoms and small clusters of C, B, Si and P, some with N or O, which a precursor or co-reactant might leave in the thermal atomic layer deposition of Rh on itself. The slab was cut from the crystal at rev-vdW-DF2's lattice (a = 3.811 Å), and is 6.6 Å thick, with its lowest 50% of atoms held. In rev-vdW-DF2's tests of this slab with Cl, CO and an adatom, a finer k-mesh than the energies' moved an energy of adsorption by up to 0.01 eV (0.6%), a wider cell (where the site was the same) by 0.04 eV (2.1%), and more held layers by 0.06 eV (3.0%), where the percentages are of those energies' mean size. The clean slab has no moment in rev-vdW-DF2, but r²SCAN+rVV10 has a magnetic state that is 3 meV an atom lower, which isn't used.", "method": "Plane-wave PAW DFT. rev-vdW-DF2 made the structures and vibrations, from starts that learned potentials proposed, and r²SCAN+rVV10, optB88-vdW and RPBE are single points on those structures. optB88-vdW is close kin to rev-vdW-DF2, so their agreement shows little, and RPBE has no dispersion, so it binds large fragments too weakly. A star marks what is adsorbed. Each fragment is alone in its cell on a clean face, where a film that grows is crowded and rough. Energies are electronic, with no zero-point energy unless they say so. The slab is Rh64, with its lowest 32 atoms held, in a cell of 1.01 nm² by 22.5 Å, with a dipole correction. Its k-mesh is 2×2 shifted for structures and 3×3 shifted for energies, which are extrapolated from a Gaussian smearing of 0.2 eV. Each energy had a search for lower electronic states. rev-vdW-DF2's also tested for a magnet, and the other methods have spin only where it found one. Free molecules and solids were relaxed in rev-vdW-DF2 too, in cells and meshes of their own, and each method has one cutoff for them and the slab. Atoms count as bonded within 1.22 times the sum of their covalent radii plus 0.1 Å, and hollows of different stacking aren't told apart. Wavenumbers are with the slab held still, so by the reduced mass the stretch of a bond to one of its atoms is too low, by up to about half where that atom is much the lighter.", "search": "The learned potential PET-MAD relaxed 112 starts, which were made by docking it at random sites. It then tried 64 changes to the lowest. Another learned potential relaxed 144 more starts. DFT relaxed 5 of the proposed structures.", "known_errors": ["Against 9 binding energies of H, O and small molecules on Ru, Rh and Ir, derived from measurements, the mean absolute error was 0.33 eV (29% of the mean size) in rev-vdW-DF2, 0.49 (43%) in r²SCAN+rVV10, 0.33 (29%) in optB88-vdW and 0.29 (25%) in RPBE. In rev-vdW-DF2, all of them were too strong. RPBE's error is mostly that of NH₃ and two alkanes, which it binds too weakly or not at all. In rev-vdW-DF2, 7 differences between them of over 0.2 eV (0.61 on average) were 25% off, and 100% had the right sign. So rev-vdW-DF2 missed our pass mark (0.2 eV and 25%, with differences under 50% off and 85% right in sign). Trends between faces are barely tested. No measured case had a halogen, a precursor or a large ligand, or was on Mo or a compound.", "No measured case had B, Si, P, a bare cluster or a C–C scission, and the error in an energy of formation grows with each atom.", "A random 75 early fragments were searched again, about three times as hard and from another seed. In rev-vdW-DF2 that found a state over 0.1 eV lower (3% of a mean formation energy) in 6 of them, by at most 0.8 eV. The larger ones among them had had about 50 to 65 starts on PET-MAD, where later ones have 112."], "first_starts_that_became_something_else_on_PET-MAD": {"BNN*": 1}, "formation_energy_eV": {"reaction": "2 NH3(g) + BH3(g) → NBN* + 4.5 H2(g)", "rev-vdW-DF2": -0.06, "r²SCAN+rVV10": 0.0, "optB88-vdW": 0.02, "RPBE": 1.04, "range": "1.10 eV, 393% of their mean size (0.08 eV without RPBE)", "signs": "differ, but only by RPBE's"}, "in_rev-vdW-DF2": {"bonded": "N to 3 Rh (×2); B to 3 Rh", "bonds_to_the_slab_Å": {"N1–Rh(s)": [2.02, 2.08, 2.26], "B2–Rh(s)": [2.1, 2.36, 2.36], "N3–Rh(s)": [2.02, 2.08, 2.26]}, "own_bonds_Å": {"N1–B2": 1.4, "B2–N3": 1.41}, "bader_charge_e": -0.94, "bader_charges_e": {"N1": -1.38, "B2": 1.81, "N3": -1.38}, "work_function_eV": {"clean": 5.43, "with_it": 5.43}, "d_band_centre_of_the_bonded_atoms_when_clean_eV": -1.77, "largest_move_of_a_slab_atom_Å": 0.16, "wavenumbers_cm-1": "166 212 253 286 402 468 478 888 1355", "poses_and_their_eV_above_it_on_the_structures_mesh": [["N to 3 Rh (×2); B to 3 Rh", 0.0], ["N to 3 Rh (×2); B to 3 Rh", 0.2], ["N to 2 Rh (×2); B to 2 Rh", 0.21]], "structure_Å": "N1 0.00 0.00 1.44; B2 -0.95 -1.03 1.59; N3 -1.36 -2.36 1.44; Rh(s) 0.20 -1.69 -0.04; Rh(s) -1.31 0.76 0.10; Rh(s) 1.44 0.72 0.13; Rh(s) -2.68 -1.61 0.10; Rh(s) -1.27 -3.97 0.13"}, "run_times": ["a search for a fragment's poses with the learned potential PET-MAD (67 atoms): 226 s on 16 vCPUs (AMD EPYC).", "relaxations with a learned potential, and not DFT (67 atoms): 15 s on one shared H100.", "rev-vdW-DF2 relaxation of a slab, 6 runs (64 to 67 atoms): 27 to 257 s each on 16 vCPUs (AMD EPYC, Intel Xeon).", "rev-vdW-DF2 single point on a slab, with a search for lower electronic states, 3 runs (64 to 67 atoms): 21 to 254 s each on 16 vCPUs (AMD EPYC).", "r²SCAN+rVV10 single point on a slab, with a search for lower electronic states, 2 runs (64 to 67 atoms): 103 to 134 s each on 16 vCPUs (AMD EPYC).", "optB88-vdW single point on a slab, with a search for lower electronic states, 2 runs (64 to 67 atoms): 43 to 51 s each on 16 vCPUs (AMD EPYC).", "RPBE single point on a slab, with a search for lower electronic states, 2 runs (64 to 67 atoms): 26 to 52 s each on 16 vCPUs (AMD EPYC).", "rev-vdW-DF2 force constants of an adsorbate by finite differences in the DFT code (67 atoms): 272 s on 16 vCPUs (AMD EPYC)."]}